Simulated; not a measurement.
{"formula": "YAu8Zn2", "space_group": "C2/m", "property": "Bader charges", "method": {"name": "r²SCAN, with Bader's analysis of the density", "program": "our DFT code", "known_error": "In our tests on over 100 crystals, our DFT code's and VASP's mean charges of an element differed by 0.01 e in the median, and by about 0.3 e at most, in perchlorates, where our DFT code's match a calculation with all the electrons."}, "notes": ["Sites are numbered by element in the order of the structure's list, and are given only where an element's atoms differ by 0.05 e or more.", "A Bader charge is not an oxidation state: in a salt it's usually smaller, and in an alloy it also counts how the atoms share the space.", "Our own script averages the atoms' charges, and gives any maximum of the density on a bond between two like atoms of a non-metal or metalloid to those atoms.", "Electrons between the atoms, as in an electride, count as an atom's unless the density has a maximum there.", "The values leave out spin–orbit coupling."], "structure": {"cell": {"a": 14.8, "b": 4.057, "c": 6.895, "beta": 109.76}, "sites": [["Y", "2a", 0, 0, 0], ["Au", "4i", 0.1085, 0, 0.4682], ["Au", "4i", 0.1805, 0, 0.9171], ["Au", "4i", 0.3476, 0, 0.7741], ["Au", "4i", 0.4578, 0, 0.2792], ["Zn", "4i", 0.2801, 0, 0.334]], "relaxed_in": "r²SCAN", "starting_structure": "a calculated one from the Alexandria database"}, "values": {"mean_charges_e": {"Y": 1.85, "Au": -0.4, "Zn": 0.67}, "charges_of_unlike_sites_e": {"Au1": -0.36, "Au2": -0.34, "Au3": -0.5, "Au4": -0.4}, "mean_basin_volumes_Å3": {"Y": 13.4, "Au": 19.8, "Zn": 11.3}}, "ground_state": {"method": "r²SCAN", "program": "our DFT code", "energy_above_hull_meV_per_atom": 22, "magnetic_order": "none"}, "run_times": {"this_property": ["Our DFT code, r²SCAN single point with Bader charges (11 atoms, 480 k-points): 20 s on 16 vCPUs (AMD EPYC)."]}}